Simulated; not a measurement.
{"formula": "Na4Al3Ge3O12I", "space_group": "P-43n", "property": "band gap", "method": {"name": "HSE06, without phonons or spin–orbit coupling, but for the values that name the coupling", "program": "dft", "known_error": "In our tests on crystals other than halides to which it gave 4 to 6 eV, HSE06 missed 14 measured band gaps by 0.4 eV on average, nearly always too narrow, and 28 edges of absorption by as much, either way."}, "notes": ["The change that spin–orbit coupling makes to the gap is from HSE06 made self-consistent with it.", "HSE06's band edges weren't searched for again with the coupling, so its gap with that may really be narrower."], "caution": "The crystal's structure or ground state is in some doubt; see the notes after the results.", "values": {"band_gap_eV": 4.84, "gap_type": "direct", "valence_top_at": "Γ", "conduction_bottom_at": "Γ", "least_direct_gap_eV": 4.84, "band_gap_with_spin_orbit_eV": 4.56, "least_direct_gap_with_spin_orbit_eV": 4.56}, "structure": {"cell": {"a": 9.174}, "sites": [["Na", "8e", 0.193, 0.193, 0.193], ["Al", "6c", 0.25, 0.5, 0], ["Ge", "6d", 0.25, 0, 0.5], ["O", "24i", 0.0641, 0.3542, 0.6464], ["I", "2a", 0, 0, 0]], "relaxed_in": "r²SCAN", "starting_structure": "a measured one from the Crystallography Open Database"}, "ground_state": {"method": "r²SCAN", "program": "dft", "energy_above_hull_meV_per_atom": 0, "band_gap_eV": 4.15, "band_gap_with_spin_orbit_eV": 3.89, "magnetic_order": "none"}, "notes_on_the_results": {"notes": ["The valence bands are as high at M, to within 0.01 eV.", "The remaining notes are on the crystal's structure and ground state.", "The ground state's band edges weren't searched for again with spin–orbit coupling, so its gap with that may be too wide."]}, "run_times": {"this_property": ["HSE06 single point (46 atoms, 2×2×2 k-mesh): 20 s on 16 vCPUs (AMD EPYC).", "HSE06+SOC single point (46 atoms, 2×2×2 k-mesh): 88 s on 32 vCPUs (AMD EPYC).", "Together these used 52 vCPU-minutes."]}}